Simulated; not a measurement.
{"film": "amorphous In–Ga–Zn oxide (In:Ga:Zn = 1:1:4)", "defect": "one added F", "series": "Added F atoms in amorphous In–Ga–Zn oxide (In:Ga:Zn = 1:1:4), from site to site", "method": "Plane-wave PAW DFT in our DFT code, at the one k-point (¼, ¼, ¼) and at the film's own fixed lattice. r²SCAN found the structures, with the middle of a smooth cutoff at 330 eV in the searches and then at 540 eV. HSE06, DD-PBE0 and HISS are single points at those structures, at 510 eV. DD-PBE0 has 1/ε∞ = 0.272 of exact exchange, by the film's calculated ε∞, and HISS is a double range-separated hybrid. An even number of electrons was relaxed without spin, and then tested for a lower magnetic state in r²SCAN, but not in the hybrids. \"HSE06, relaxed\" is no single point, but has each structure converged again in HSE06. At each charge DFT relaxed starting structures about the site. Where a first round of those gave a form of the wanted sort, with an even number of electrons, a learned potential proposed more. The lowest form of that sort was taken, which needn't be the lowest in the cell. Where hops were searched, it then settled, step by step, into any lower minimum that it reaches with its charge kept, either over less than 0.2 eV or, if that minimum is no hop away, by a way no higher than its lowest hop. The film wasn't annealed about it. Only the ion F⁻ was searched, between the film's atoms or in the place of an O that it pushes out. The first starts lay within about 3.5 Å of the chosen O, and were followed wherever they relaxed to. A formation energy has the Fermi level at the same method's conduction edge, counts F from ½F₂ at rest, and has Kumagai and Oba's correction for a charge's images. The edges are from a 2×2×2 mesh through Γ. Electrons that spread over more than a quarter of the atoms are the band's, and give no value. Atoms' charges and spins, lengths and harmonic wavenumbers are r²SCAN's, the last with all but the defect's own atoms held. A free energy adds the ideal gases, those atoms' modes and an O₂'s spin states, less the chosen O's three modes for each O of the film that those atoms include or replace, and no other change in the film's vibrations or edges. To see whether the glass itself had relaxed, each of r²SCAN's forms was undone and relaxed, which can miss a gain. A form one hop away wasn't, and may include one. It's the end of a hop that was recorded, and others may end lower. In, Ga and Zn count as bonded to O, F or N within 2.65, 2.35 and 2.5 Å, and to Cl within 0.35 more. Two anions are bonded within 2.1 Å, or 2.3 with Cl. A metal's count of O leaves out an added O₂. Its bond to O is broken or made if it passes that length by 0.15 Å on both sides. Coordinates are in Å from the middle of the defect's anions, or from the O that has most of a lone hole, as are a form's distances to the chosen site and to other forms. The film's change leaves out any atom that is added or taken out, with its bonds.", "film's_making": "The film is modelled by 6 cubic, periodic and stoichiometric cells of 156 atoms, with no surface and no hydrogen of their own. A learned potential cooled each from a melt, at 10 K/ps from 1,900 to 700 K, at no pressure. 2 more of this film's cells were dropped for beginning to crystallise. r²SCAN relaxed the cells to zero pressure, though a cube keeps a shear stress of about 1 GPa, and aged them: it put a vacancy (neutral, and +2) or a proton at each O, or a hydride beside each metal atom, relaxed, undid that and relaxed again, and kept any form that was over 0.04 eV lower with no O–O or metal–metal bond. A wider search can still find lower ones. A sputtered or ALD film isn't made so, and its structure may differ.", "known_errors": "At 30 sites of ten such defects in three compositions, r²SCAN's search was repeated with up to twice the starts and other random shakes. Of their 55 forms, 51 kept their energy within 0.05 eV. The other four differed by 0.3 to 0.5 eV (20 to 35% of r²SCAN's mean gap), two each way, so a search can miss a lower form. In cells four times as large, relaxed again in r²SCAN at the lower cutoff and with no new search, 55 formation energies moved by 0.13 eV, and 39 levels by 0.12 (root mean squares; both about 9% of that gap). Those of charged added O, of two holes and of two trapped electrons moved by up to 0.5. At the same structures, 16 r²SCAN levels differed in VASP by 0.04 eV, and 47 formation energies by 0.08 (root mean squares; 3 and 6% of that gap).", "lab_check": "No energy or level of this defect in an amorphous film was compared with a measurement, so those and their trends with composition are unchecked. In crystals, the enthalpies of making ZnF₂ and GaF₃ from their metals' oxides and F₂, with O₂ given off, were compared with measured ones, at 298 K and with r²SCAN's harmonic modes. HSE06's were 2.5% off (0.05 eV for each F; a root mean square), within our bar of 0.2 eV, r²SCAN's and DD-PBE0's 3%, and HISS's 6%. HSE06's gap of amorphous InGaZnO₄ is 21% under measured ones, and DD-PBE0's and HISS's are 8 to 9% over.", "cell": {"atoms": "In12 Ga12 Zn48 O84", "side_Å": 12.49, "film's_density_g/cm³": 5.7}, "site": "cell 1, site 83, an O that was chosen at random, apart from its cell's others", "cell's_gap_eV": {"r²SCAN": 1.2, "HSE06": 2.38, "DD-PBE0": 3.29, "HISS": 3.28, "HSE06, relaxed": 2.43}, "calculated_static_permittivity_in_the_correction": 12.2, "charges": [{"charge": "−1", "starting_structures": "54", "it_is": "a fluoride ion", "its_anions": [{"atom": "F", "its_metals_(and_how_many_O_each_has)": "Zn at 1.93 Å (3 O), Zn at 2.15 Å (4 O)", "Bader_charge_e": -0.79}], "from_the_chosen_site_Å": 6.55, "film's_change": {"furthest_move": "O by 1.03 Å", "move_over_0.5_Å": "1 O and 1 Zn", "bonds_broken": "1 Zn–O", "bonds_made": "1 Zn–O"}, "atoms_within_3.5_Å_xyz": "F 0.00 0.00 0.00; Zn -0.47 1.78 0.57; Zn -0.17 -0.38 -2.11; O 0.69 1.47 -2.11; Zn 2.17 1.46 -0.79; Zn 2.30 -1.04 1.12; O 2.48 0.89 1.08; O -0.78 -2.24 -1.71; O -2.43 1.38 0.95; O -1.12 -0.73 2.66; O 2.23 -1.96 -0.60; Zn 0.63 -2.97 -0.55; O -1.16 3.24 -0.62", "its_own_atoms'_wavenumbers_cm⁻¹": [368, 251, 165], "formation_energy_eV": {"r²SCAN": -3.09, "HSE06": -3.06, "DD-PBE0": -3.49, "HISS": -3.66, "HSE06, relaxed": -3.09}, "of_which_the_images'_correction_in_r²SCAN_eV": 0.1, "to_add_for_a_free_energy_eV": {"against": "1 bar of F₂", "100 °C": 0.31}}], "note_on_the_runs": "A run of rough relaxations has up to four, with the time of all and the steps of the longest.", "run_times": ["rough r²SCAN relaxations of a search, in our DFT code, 16 runs (156 to 157 atoms): 73 to 1,342 s each on 4 vCPUs (AMD EPYC, Intel Xeon).", "relaxations with a learned potential, and not DFT (157 atoms): 5 s on one shared H100.", "r²SCAN relaxation and single point, in our DFT code (157 atoms): 255 s on 8 vCPUs (Intel Xeon).", "single points in HSE06, DD-PBE0, HISS, with the search for lower states, in our DFT code (157 atoms): 66 s on one H100.", "HSE06 relaxation and single point, in our DFT code (157 atoms): 34 s on one H100.", "r²SCAN force constants by finite differences, in our DFT code, 2 runs (156 to 157 atoms): 174 to 240 s each on 8 vCPUs (AMD EPYC).", "the molecule F₂ in each method, with its modes, in our DFT code (2 atoms): 183 s on 8 vCPUs (AMD EPYC).", "rough r²SCAN relaxations of a search, in our DFT code (156 atoms): 11 s on one H200.", "r²SCAN relaxation and single point, in our DFT code (156 atoms): 15 s on one H200.", "single points in HSE06, DD-PBE0, HISS, with the search for lower states, in our DFT code (156 atoms): 35 s on one H200.", "HSE06 relaxation and single point, in our DFT code (156 atoms): 19 s on one H200.", "single points in r²SCAN, HSE06, DD-PBE0, HISS, with the search for lower states, in our DFT code (156 atoms): 98 s on one H200.", "single points in HSE06, with the search for lower states, in our DFT code (156 atoms): 32 s on one H200."]}